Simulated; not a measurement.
{"step": "CH2CHCHCH2* + O* → CH2CHCCH2* + OH*", "face": "Ir(111)", "about": "Part of a network of reactions for the thermal atomic layer deposition of Ir on itself. The slab was cut from the crystal at rev-vdW-DF2's lattice (a = 3.859 Å), and is 11.1 Å thick, with its lowest 67% of atoms held. In rev-vdW-DF2's tests of this slab with Cl, CO and an adatom, a finer k-mesh than the energies' moved an energy of adsorption by up to 0.02 eV (1.0%), a wider cell (where the site was the same) by 0.05 eV (2.3%), and more held layers by 0.06 eV (2.9%), where the percentages are of those energies' mean size.", "method": "Plane-wave PAW DFT in our DFT code. rev-vdW-DF2 made the structures and vibrations, from starts that learned potentials proposed, and r²SCAN+rVV10, optB88-vdW and RPBE are single points on those structures. optB88-vdW is close kin to rev-vdW-DF2, so their agreement shows little, and RPBE has no dispersion, so it binds large fragments too weakly. A star marks what is adsorbed. Each fragment is alone in its cell on a clean face, where a film that grows is crowded and rough. Energies are electronic, with no zero-point energy unless they say so. The slab is Ir96, with its lowest 64 atoms held, in a cell of 1.03 nm² by 27.5 Å, with a dipole correction. Its k-mesh is 2×2 shifted for structures and 3×3 shifted for energies, which are extrapolated from a Gaussian smearing of 0.2 eV. Each energy had a search for lower electronic states. rev-vdW-DF2's also tested for a magnet, and the other methods have spin only where it found one. Wavenumbers are with the slab held still, so by the reduced mass the stretch of a bond to one of its atoms is too low, by up to about half where that atom is much the lighter. Reactants and products are each at their lowest found, and apart, from runs that aren't among those timed here. Atoms count as bonded within 1.22 times the sum of their covalent radii plus 0.1 Å, and hollows of different stacking aren't told apart.", "search": "The learned potential PET-MAD began 18 scans and 40 guesses with the bonds half made, and refined the lowest, which it also tried at 24 other places. Another learned potential climbed from 32 copies of the lowest tops. DFT tried 2 of the lowest paths, and a lower one may exist. Moves between sites and conformers are taken to be faster than the step. One calculator jumped between all these structures, which is the likely cause of any warning on its trajectory's energy.", "known_errors": ["Against 15 barriers of small molecules on Ru, Rh, Ir and NiAl, derived from measurements (three are those of functionals that match molecular beams, one of them RPBE), the mean absolute error was 0.41 eV (46% of the mean size) in rev-vdW-DF2, 0.50 (55%) in r²SCAN+rVV10, 0.35 (39%) in optB88-vdW and 0.16 (18%) in RPBE. On average rev-vdW-DF2 put the 7 from the gas 0.56 eV (77%) too low, the 5 splittings on the surface 0.29 eV (31%) too low and the 3 recombinations 0.28 eV (22%) too high. In rev-vdW-DF2, 29 differences between them of over 0.2 eV (0.87 on average) were 58% off, and 86% had the right sign. So rev-vdW-DF2 missed our pass mark (0.2 eV and 25%, with differences under 50% off and 85% right in sign). RPBE met it. Trends between faces are barely tested. No measured case had a halogen, a precursor or a large ligand, or was on Mo or a silicide.", "A random 162 steps were searched again on PET-MAD alone, about three times as hard and from another seed. In rev-vdW-DF2 its top was over 0.1 eV lower (about 14% of a typical barrier) in 24, and that much higher in 11. Only 10 of the lower ones were converged saddles that lead to the products, and those were at most 0.5 eV lower.", "As a test of the program alone, VASP made r²SCAN+rVV10 single points on the same structures for 1099 steps of smaller fragments without spin. Its barriers differed from our DFT code's by a mean 0.004 eV (0.6% of their mean size), and by at most 0.03."], "outcome": "The top is a saddle that was converged on DFT's forces, with a negative curvature along its mode. DFT relaxations from its two sides gave the structures before and after it. Those could stop at 0.05 eV/Å, so either may be a shelf and no true minimum.", "top_above_the_reactants_eV": {"r²SCAN+rVV10": 1.67, "optB88-vdW": 1.65, "RPBE": 1.65}, "reaction_energy_eV": {"rev-vdW-DF2": -0.07, "r²SCAN+rVV10": -0.13, "optB88-vdW": 0.0, "RPBE": -0.07, "range": "0.13 eV, of values near zero (0.13 eV without RPBE)", "signs": "too near zero to tell"}, "rates": {"about": "By transition-state theory, at kT/h over the highest in free energy of the top and the two sides, with no tunnelling, diffusion or count of equivalent paths. Where two fragments meet, a constant is per site, and is to be multiplied by both coverages. The adsorbate's atoms vibrate harmonically on a rigid slab, with imaginary modes and those under 50 cm⁻¹ raised to that, which understates the entropy of what is loosely bound.", "°C": [200, 300, 400], "forward": {"rev-vdW-DF2_zero_point_change_to_the_top_eV": -0.17, "rev-vdW-DF2_prefactor_over_the_top_at_300_°C_per_s": "7.3e+12", "log10_rate_constant_per_s": {"rev-vdW-DF2": [-2.3, 0.4, 2.3], "r²SCAN+rVV10": [-3.2, -0.4, 1.6], "optB88-vdW": [-2.9, -0.1, 1.9], "RPBE": [-3.0, -0.2, 1.8], "range": [0.9, 0.8, 0.7], "range_without_RPBE": [0.9, 0.8, 0.7]}}, "backward": {"rev-vdW-DF2_zero_point_change_to_the_top_eV": -0.13, "rev-vdW-DF2_prefactor_over_the_top_at_300_°C_per_s": "5.3e+12", "log10_rate_constant_per_s": {"rev-vdW-DF2": [-3.5, -0.7, 1.3], "r²SCAN+rVV10": [-5.1, -2.0, 0.2], "optB88-vdW": [-3.4, -0.6, 1.4], "RPBE": [-4.3, -1.3, 0.8], "range": [1.7, 1.4, 1.2], "range_without_RPBE": [1.7, 1.4, 1.2]}}}, "in_rev-vdW-DF2": {"apart": {"CH2CHCHCH2*": "C to 1 Ir (×4)", "O*": "O to 3 Ir", "CH2CHCCH2*": "C to 1 Ir (×3); C to 2 Ir", "OH*": "O to 2 Ir"}, "along_the_path": {"before": {"eV_against_the_top_on_the_structures_mesh": -1.45, "parting_C4–H5_Å": 1.09, "forming_H5–O11_Å": 2.47, "bonded": "C to 1 Ir (×4); O to 3 Ir"}, "top": {"eV_against_the_top_on_the_structures_mesh": 0.0, "parting_C4–H5_Å": 1.49, "forming_H5–O11_Å": 1.13, "bonded": "C to 1 Ir (×4); O to 2 Ir"}, "after": {"eV_against_the_top_on_the_structures_mesh": -0.97, "parting_C4–H5_Å": 2.38, "forming_H5–O11_Å": 0.98, "bonded": "C to 1 Ir (×3); C to 2 Ir; O to 2 Ir"}}, "at_the_top": {"bonds_to_the_slab_Å": {"C1–Ir(s)": [2.15], "C4–Ir(s)": [2.1], "C6–Ir(s)": [2.28], "C8–Ir(s)": [2.13], "O11–Ir(s)": [2.08, 2.12]}, "own_bonds_Å": {"C1–C4": 1.47, "C4–C6": 1.42, "C6–C8": 1.48}, "bader_charge_e": -0.75, "bader_charges_e": {"C1": -0.11, "C4": -0.24, "C6": -0.07, "C8": -0.11, "O11": -0.88}, "work_function_eV": {"clean": 5.75, "with_it": 5.08}, "d_band_centre_of_the_bonded_atoms_when_clean_eV": -2.13, "largest_move_of_a_slab_atom_Å": 0.19, "wavenumbers_cm-1": "928i 137 165 193 263 328 372 409 426 467 513 561 641 696 742 817 896 978 1001 1024 1036 1080 1159 1230 1328 1372 1393 1422 2945 2969 3010 3030 3044", "structure_Å": "C1 0.00 0.00 2.16; H2 -0.34 1.01 2.42; H3 -0.50 -0.75 2.80; C4 1.45 -0.15 2.06; H5 2.11 1.19 2.07; C6 2.10 -1.41 2.21; H7 3.12 -1.45 2.62; C8 1.31 -2.66 2.16; H9 1.86 -3.54 2.53; H10 0.33 -2.59 2.65; O11 2.31 2.22 1.65; Ir(s) -0.46 -0.31 0.09; Ir(s) 2.30 -0.45 0.16; Ir(s) 0.95 -2.78 0.06; Ir(s) 0.96 2.12 0.02; Ir(s) 3.67 2.04 0.08"}}, "run_times": ["a search for a fragment's poses with the learned potential PET-MAD (106 atoms): 721 s on 16 vCPUs (Intel Xeon).", "a search for a step's saddles with the learned potential PET-MAD (107 atoms): 2,719 s on 16 vCPUs (Intel Xeon).", "rev-vdW-DF2 search for a saddle and its ends in our DFT code, with the learned potential PET-MAD choosing the steps (107 atoms): 5,523 s on 16 vCPUs (AMD EPYC).", "rev-vdW-DF2 relaxation of a slab in our DFT code (96 atoms): 58 s on 16 vCPUs (AMD EPYC).", "rev-vdW-DF2 single point on a slab in our DFT code, with a search for lower electronic states, 3 runs (96 to 107 atoms): 30 to 669 s each on 16 vCPUs (AMD EPYC, Intel Xeon).", "r²SCAN+rVV10 single point on a slab in our DFT code, with a search for lower electronic states, 2 runs (96 to 107 atoms): 206 to 244 s each on 16 vCPUs (AMD EPYC).", "optB88-vdW single point on a slab in our DFT code, with a search for lower electronic states, 2 runs (96 to 107 atoms): 52 to 80 s each on 16 vCPUs (AMD EPYC).", "RPBE single point on a slab in our DFT code, with a search for lower electronic states, 2 runs (96 to 107 atoms): 39 to 59 s each on 16 vCPUs (AMD EPYC).", "searches for saddles and their ends with a learned potential, and not DFT (107 atoms): 11 s on one shared H100.", "rev-vdW-DF2 force constants of an adsorbate by finite differences in our DFT code, 2 runs (107 atoms): 661 to 913 s each on 16 vCPUs (AMD EPYC)."]}